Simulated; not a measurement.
{"formula": "C10H6CuN4NiS4", "space_group": "P4_2/mmc", "property": "magnetic ground state among collinear orders", "method": {"name": "r²SCAN+rVV10", "program": "dft", "known_error": "On insulators without a U in our tests, it told rightly whether a magnet has a net moment or is an antiferromagnet in 124 of 135, missed measured ordered moments by 0.4 μB on average, and gave an order to 9 of 22 that really have none. Its competing phases and elements may have used one too. Put on one zero, their energies agreed within 0.13 meV per atom in nine of ten, but about one magnetic run in fifty ended in another state."}, "notes": ["The moments are spins alone, and a site's is that within a sphere whose radius is about 0.4 of its atom's shortest bond."], "caution": "Some of these results are doubtful; see the notes after them.", "structure": {"cell": {"a": 6.777, "c": 16.115}, "sites": [["Cu", "2e", 0, 0, 0.25], ["Ni", "2c", 0, 0.5, 0], ["C", "4h", 0.5, 0.5, 0.2127], ["C", "8o", 0, 0.3948, 0.1859], ["C", "8o", 0, 0.3986, 0.3291], ["N", "8o", 0, 0.2957, 0.2575], ["H", "4h", 0.5, 0.5, 0.1465], ["H", "8o", 0, 0.3148, 0.3861], ["S", "8o", 0, 0.2725, 0.093]], "relaxed_in": "r²SCAN+rVV10", "starting_structure": "a measured one from the Crystallography Open Database"}, "values": {"magnetic_order": "antiferromagnetic", "kind_of_order_is_decided_in_this_method": true, "net_moment_μB_per_formula_unit": 0.0, "site_moments_μB": {"Cu": [0.6, -0.6], "N": [0.06, -0.06]}, "list_of_orders": [{"order": "the ground state's order (spins opposed in all of the Cu–Cu pairs at 6.78 Å and all at 8.06 Å)", "energy_meV_per_magnetic_atom": -3.4}, {"order": "spins opposed in all of the Cu–Cu pairs at 6.78 Å and half at 8.06 Å", "energy_meV_per_magnetic_atom": -3.4}, {"order": "spins opposed in all of the Cu–Cu pairs at 6.78 Å and none at 8.06 Å", "energy_meV_per_magnetic_atom": -3.3}, {"order": "spins opposed in half of the Cu–Cu pairs at 6.78 Å and all at 8.06 Å", "energy_meV_per_magnetic_atom": -1.9}, {"order": "parallel spins", "energy_meV_per_magnetic_atom": 0}]}, "ground_state": {"method": "r²SCAN+rVV10", "program": "dft", "energy_above_hull_meV_per_atom": 326}, "notes_on_the_results": {"notes": ["By their coarse meshes of k-points, the list's energies can be several meV off.", "Spins are opposed in all of the Cu–Cu pairs at 6.78 Å and in all at 8.06 Å. The spins form alternating (112) layers, 4.1 Å apart. With its spins parallel, the net moment is 0.99 μB per formula unit, which counts the spin outside the spheres too.", "This is the lowest state found from ten collinear starts. The list's distances and energies, per Cu, are from rougher runs with fewer k-points, on the structure relaxed from parallel spins. With the two compared states relaxed and with the full k-points, this state lies 3.7 meV per Cu below parallel spins. The list leaves out further states, from −1.7 up.", "Calculated moments can open a gap as narrow as this crystal's in one that is really a metal, as r²SCAN's do in TaSe₂, though a real gap may also be wider."]}}